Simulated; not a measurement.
{"formula": "YSc3Mg2", "space_group": "P4/mmm", "property": "orbital make-up of the electronic states", "method": {"name": "r²SCAN, with Löwdin's projections of the states", "program": "our DFT code", "known_error": "In our tests on 61 crystals, our DFT code and VASP agreed within 0.05 eV on a centre and 1 point on a share nine times in ten, but another choice of orbitals often changes a share by 10 to 60% of itself, and typically moves a centre by 0.1 eV, or by 0.3 for an early metal's d and 0.7 for a metal's p."}, "notes": ["Our DFT code projects the states on free atoms' orbitals, made orthogonal by Löwdin's method, and our own script averages over energy, so counts and shares are approximate.", "A shell's centre is the mean energy of the middle 80% of its filled states, over all its element's atoms, and its marks are the means around their 10% and 90% points. Its count includes its share of the bonds, so a formally empty shell has one too.", "Energies are from the Fermi level, and states are counted down to −17 eV. A shell may have gaps between its marks, so its centre is a mean and needn't be a level. Weight in a distant band can pull a mark far out, and the centre too.", "Densities of states are of both spins, and are converged to about 5%, except beside narrow peaks and in dips. Those at the Fermi level are averaged over about 0.1 eV, so beside a steep edge they take in its tail.", "The rest of the states lies in shells that aren't named, such as most elements' outer s, or in no orbital, as between the atoms. Most metals' empty p shells aren't projected on, so their neighbours' counts and shares take in part of that weight.", "The d shells of Y and Sc are wide enough to take in part of the neighbours' states, so their weight in the filled states and at the Fermi level can be too high."], "caution": "The crystal's structure or ground state is in some doubt; see the notes after the results.", "structure": {"cell": {"a": 3.54, "c": 12.115}, "sites": [["Y", "1a", 0, 0, 0], ["Sc", "1d", 0.5, 0.5, 0.5], ["Sc", "2h", 0.5, 0.5, 0.1935], ["Mg", "2g", 0, 0, 0.3481]], "relaxed_in": "r²SCAN", "starting_structure": "a calculated one from the Alexandria database"}, "values": {"filled_shells": {"Y 4d": {"electrons_per_atom": 2.3, "centre_eV": -0.86, "lower_mark_eV": -2.0, "upper_mark_eV": -0.2}, "Sc 3d": {"electrons_per_atom": 1.9, "centre_eV": -0.83, "lower_mark_eV": -2.3, "upper_mark_eV": -0.1}}, "states_at_the_fermi_level_per_eV_per_atom": 1.04, "mean_states_per_eV_per_atom_in_ranges_from_the_fermi_level": {"−1.5 to 0 eV": 0.97, "−0.3 to 0 eV": 1.31, "0 to 0.3 eV": 0.88, "0 to 1.5 eV": 1.1}, "shares_at_the_fermi_level_percent": {"Sc 3d": 61, "Y 4d": 17, "the rest": 22}, "states_at_the_fermi_level_per_eV_per_atom_of_its_element": {"Y 4d": 1.06, "Sc 3d": 1.27}}, "ground_state": {"method": "r²SCAN", "program": "our DFT code", "energy_above_hull_meV_per_atom": 56, "magnetic_order": "antiferromagnetic"}, "notes_on_the_results": {"notes": ["Within 1.5 eV of the Fermi level the density of states, per eV and atom and averaged over about 0.1 eV, is highest (1.78) at the upper end of that range. Within 1.5 eV of the Fermi level it is lowest (0.56) at −1.30 eV.", "The remaining notes are on the crystal's structure and ground state.", "DFT often gives a metal weak moments that the real one lacks, so this one's may not be real.", "In its magnetic order, a distortion strains the crystal by up to 0.6%, which is averaged out in the structure that is given."]}, "run_times": {"this_property": ["Our DFT code, r²SCAN single point with density of states (12 atoms, 150 k-points, 1,026-point k-mesh for the density of states, spin-polarised): 52 s on 16 vCPUs (AMD EPYC)."]}}